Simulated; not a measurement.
{"formula": "SrBiSe2F", "space_group": "P4/nmm", "property": "surface energy and band edges", "of": {"face": "(1 1 2)", "termination": "SrSe, with Bi at 0.18 Å beneath it as cut"}, "method": {"name": "r²SCAN+rVV10 on a slab, with HSE06 for the band edges that are marked so", "program": "dft", "known_error": "In our tests on ten faces, ionisation energies were on average 0.4 eV off in HSE06 and 0.8 in r²SCAN, and up to 1.1 and 1.7 too low (MgO), and seven faces' affinities 0.3 and 0.4 eV off on average, and up to 0.9 and 1.2; the surface energy is untested."}, "notes": ["Layers, chains or molecules can stay where the learned potential left them, with forces under the limit, so the outer atoms' moves are unsure.", "The cut breaks 4.4 Bi–Se (2.96 Å), 4.4 Sr–F (2.49 Å) and 4.4 Sr–Se (3.21 Å) bonds per nm², besides 2.2 Bi–Se (3.44 Å) contacts, for the two new faces together.", "The slab is bare and stoichiometric. A learned potential (PET-OMat) chose its cut and starting positions, from which r²SCAN+rVV10 relaxed it, with its middle held. A reconstruction may have been missed.", "The remaining notes are on the crystal's structure and ground state.", "The ground state's two gaps alone don't show whether spin–orbit coupling has inverted the bands.", "Without spin–orbit coupling, the gap in r²SCAN+rVV10 of a compound of Pb, Bi or Po can be far wider than the real one, as it is in PbTe and Bi₂Te₃.", "With spin–orbit coupling a gap in r²SCAN+rVV10 is usually too narrow, unless the bands are inverted, so it needn't be nearer the real one than the gap without."], "caution": "Some of these results are doubtful; see the notes after them.", "values": {"surface_energy_J_per_m2": 0.54, "ionisation_energy_eV": 4.76, "electron_affinity_eV": 3.91, "ionisation_energy_hse06_eV": 4.86, "electron_affinity_hse06_eV": 3.86, "gap_at_face_eV": 0.84, "tensile_surface_stress_averaged_over_directions_N_per_m": 0.2, "outer_atoms_move_out_from_slab_middle_A": {"Se": -0.06, "Sr": -0.4}}, "structure": {"origin_choice": 2, "cell": {"a": 4.143, "c": 14.498}, "sites": [["Sr", "2c", 0.25, 0.25, 0.0959], ["Bi", "2c", 0.25, 0.25, 0.6334], ["Se", "2c", 0.25, 0.25, 0.396], ["Se", "2c", 0.25, 0.25, 0.8141], ["F", "2a", 0.75, 0.25, 0]], "relaxed_in": "r²SCAN+rVV10", "starting_structure": "a calculated one, made by putting other elements into a structure from the Materials Project or the Crystallography Open Database and relaxing it with the learned potential PET-OMat", "slab": {"atoms": 60, "thickness_A": 16.3, "surface_cell": {"a": 5.86, "b": 15.64, "gamma": 90.0}}}, "ground_state": {"method": "r²SCAN+rVV10", "program": "dft", "energy_above_hull_meV_per_atom": 7, "magnetic_order": "none"}, "notes_on_the_results": {"notes": ["The final run, on a finer mesh than the relaxation's, leaves forces of up to 0.18 eV/Å, so the moves are rough.", "The values leave out spin–orbit coupling, which takes the crystal's gap from 0.84 to 0.36 eV, and can move both band edges. If it inverts the bands, the real face may have states that cross the gap.", "Another cut of this face gives 0.59 J/m²."]}, "run_times": {"this_property": ["The learned potential PET-OMat, first guess at the structure, which DFT may not use (10 atoms): 8 s on 4 vCPUs (AMD EPYC).", "The learned potential PET-OMat, screening and relaxations of candidate slabs, 3 runs (at most 128 atoms): from 70 s (1 face) to 7.9 min (14 faces) on 16 vCPUs (AMD EPYC), summing to 10 min.", "r²SCAN+rVV10 relaxation in a fixed cell (10 atoms, 36 k-points, cell with vacuum, 5 steps): 26 s on 4 vCPUs (Intel Xeon Platinum 8488C).", "r²SCAN+rVV10 relaxation in a fixed cell, 8 runs (cell with vacuum): from 13 s (20 atoms, 36 k-points, 2 steps) to 2.6 min (60 atoms, 8 k-points, 6 steps) on 16 vCPUs (AMD EPYC), summing to 12 min.", "r²SCAN+rVV10 single point, 6 runs: from 8 s (10 atoms, 16 k-points, cell with vacuum) to 24 s (10 atoms, 130 k-points) on 4 vCPUs, summing to 2.0 min.", "r²SCAN+rVV10 single point, 10 runs (cell with vacuum): from 20 s (40 atoms, 6 k-points) to 63 s (60 atoms, 10 k-points) on 16 vCPUs (AMD EPYC), summing to 6.6 min.", "r²SCAN+rVV10 single point with band energies, 4 runs (cell with vacuum): from 20 s (20 atoms, 49 k-points, bands at 23 k-points) to 2.6 min (60 atoms, 10 k-points, bands at 22 k-points) on 16 vCPUs (AMD EPYC), summing to 6.4 min.", "r²SCAN+rVV10 single point with band energies (10 atoms, 98 k-points, bands at 1 k-point): 11 s on 4 vCPUs (AMD EPYC).", "HSE06 single point with band energies (10 atoms, 98 k-points, bands at 2 k-points): 44 s on 16 vCPUs (AMD EPYC).", "HSE06 single point, 4 runs (cell with vacuum): from 16 s (10 atoms, 16 k-points) to 3.4 min (40 atoms, 6 k-points) on 16 vCPUs (AMD EPYC), summing to 9.4 min.", "Together these used 12 vCPU-hours.", "These runs were for 5 cuts of its faces together."]}}